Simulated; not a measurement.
{"formula": "K2FeF5·H2O", "space_group": "C2/c", "property": "effective masses", "method": {"name": "r²SCAN+U without spin–orbit coupling or phonons, as the bare bands' conductivity masses, averaged over each edge's carriers at 300 K", "program": "The DFT code and BoltzTraP2 26.3.1"}, "notes": ["A carrier's mass is the harmonic mean over directions.", "The distance to the next band is the least at one k-point, among the states within 0.1 eV of the edge.", "The moments are held in their order, which a real crystal may have lost at 300 K. Another order, even of nearly the same energy, can halve or double a heavy mass.", "Values are capped at 50 mₑ. A heavier mass is only rough, and the interpolation's noise can make it far too light.", "These masses can depend strongly on the U, and with the same U two codes differed by a quarter in one of our tests. Real carriers in such a crystal may hop as small polarons, which are left out.", "Coordinates of k are in the reciprocal axes of the conventional cell.", "The remaining notes are on the crystal's structure and ground state.", "In our tests on five chlorides and bromides, the gap in r²SCAN with a U was up to 1.5 eV too narrow. We have tested no fluoride, whose gap may be several eV too narrow.", "r²SCAN+U can choose the wrong magnetic order, or give one to a crystal that really has none."], "caution": "Some of these results are doubtful; see the notes after them.", "values": {"electron_mass_mₑ": "over 50", "electron_masses_by_direction_mₑ": {"at 6° from c": "over 50", "along b": "over 50", "at 6° from the normal to the bc plane": "over 50"}, "electron_density_of_states_mass_mₑ": 37, "effective_density_of_conduction_states_at_300_K_per_cm3": 5.8e+21, "conduction_bottom_at": "zone-boundary point k = (0.5, 0.5, −0.5)", "distance_to_the_next_conduction_band_of_its_spin_eV": 0.05, "hole_mass_mₑ": 35, "hole_masses_by_direction_mₑ": {"at 2° from a": 22, "along b": 34, "at 2° from the normal to the ab plane": "over 50"}, "hole_density_of_states_mass_mₑ": 17, "effective_density_of_valence_states_at_300_K_per_cm3": 1.8e+21, "valence_top_at": "zone-boundary point k = (0, 0, 0.5)", "distance_to_the_next_valence_band_of_its_spin_eV": 0.26}, "structure": {"cell": {"a": 9.714, "b": 7.879, "c": 7.868, "beta": 97.92}, "sites": [["K", "8f", 0.2027, 0.004, 0.0381], ["Fe", "4e", 0, 0.2958, 0.25], ["O", "4e", 0, 0.5581, 0.25], ["H", "8f", 0.0293, 0.3729, 0.6564], ["F", "4e", 0, 0.0512, 0.25], ["F", "8f", 0.0793, 0.2959, 0.4911], ["F", "8f", 0.1843, 0.3063, 0.1871]], "relaxed_in": "r²SCAN+U (U = 2.5 eV on Fe)", "starting_structure": "a calculated one from the Materials Project"}, "ground_state": {"method": "r²SCAN+U", "program": "dft", "energy_above_hull_meV_per_atom": 2, "magnetic_order": "antiferromagnetic"}, "notes_on_the_results": {"notes": ["The conduction band comes within 0.02 eV of its bottom at the zone-boundary point k = (0, 0, 0.5) too.", "Electrons, whose edge lies at the zone-boundary point k = (0.5, 0.5, −0.5): 630 mₑ at 6° from c, 1200 along b and 1500 at 6° from the normal to the bc plane, with a harmonic mean of 960. Their band comes within 0.02 eV of that edge at the zone-boundary point k = (0, 0, 0.5), where the gap counts as direct. Their density-of-states mass, with all bands and valleys, is 37.5 mₑ. At the edge's own wavevector, the next band of its spin lies 0.08 eV higher. Among the states within 0.1 eV of the edge, that vertical distance falls to about 0.05 eV.", "Holes, whose edge lies at the zone-boundary point k = (0, 0, 0.5): 21.7 mₑ at 2° from a, 33.8 along b and 100 at 2° from the normal to the ab plane, with a harmonic mean of 35.1. Their density-of-states mass, with all bands and valleys, is 17.4 mₑ. At the edge's own wavevector, the next band of its spin lies 0.32 eV lower. Among the states within 0.1 eV of the edge, that vertical distance falls to about 0.26 eV."], "on_the_method": {"known_error": "We have no test on magnets or on bands as narrow as its electrons' and holes', whose masses depend strongly on the functional and the U, and whose real carriers often hop as small polarons."}}, "run_times": {"this_property": ["r²SCAN+U single point with band energies, 5 runs (22 atoms, 147 k-points, spin-polarised): from 35 s (bands at 56 k-points) to 1.7 min (bands at 320 k-points) on 16 vCPUs (AMD EPYC), summing to 5.3 min.", "BoltzTraP2, band interpolation and Boltzmann transport (22 atoms, 10 bands, 56 irreducible k-points): 5 s on 4 vCPUs (AMD EPYC).", "Together these used 86 vCPU-minutes."]}}